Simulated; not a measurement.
{"molecule": "Si(NMe2)2", "what": "How bis(dimethylamido)silicon ionises, takes up an electron and breaks into ions, in the gas", "formula": "C4H12N2Si", "ligands": {"NMe2": "dimethylamido"}, "about": "Each species is calculated as one molecule in vacuum, in its lowest form found. Molecules are chosen to fill series, and some have never been made.", "series": ["The ions of M(NMe2)2, in the gas", "The ions of Si(NMe2)X, in the gas", "The ions of SiX2, in the gas", "The ions of SiHₙ(NMe2)2, in the gas", "The ions of SiH₂₋ₙ(NMe2)ₙ, in the gas", "The ions of SiMeₙ(NMe2)2, in the gas", "The ions of SiMe₂₋ₙ(NMe2)ₙ, in the gas", "The ions of SiEt₂₋ₙ(NMe2)ₙ, in the gas", "The ions of SiF₂₋ₙ(NMe2)ₙ, in the gas", "The ions of SiClₙ(NMe2)2, in the gas", "The ions of SiCl₂₋ₙ(NMe2)ₙ, in the gas", "The ions of SiBr₂₋ₙ(NMe2)ₙ, in the gas", "The ions of SiI₂₋ₙ(NMe2)ₙ, in the gas", "The ions of Si(NH2)₂₋ₙ(NMe2)ₙ, in the gas", "The ions of Si(NMe2)ₙ, in the gas", "The ions of Si(NMe2)₂₋ₙ(OH)ₙ, in the gas", "The ions of Si(NMe2)₂₋ₙ(OMe)ₙ, in the gas", "The ions of Si(NMe2)₂₋ₙ(OEt)ₙ, in the gas", "Ions by the loss of NMe2 from M(NMe2)2, in the gas", "Ions by the loss of NMe2 from Si(NMe2)X, in the gas", "Ions by the loss of X from Si(NMe2)X, in the gas", "Ions by the loss of X from SiX2, in the gas", "Ions by the loss of NMe2 from SiHₙ(NMe2)2, in the gas", "Ions by the loss of NMe2 from SiMeₙ(NMe2)2, in the gas", "Ions by the loss of NMe2 from SiClₙ(NMe2)2, in the gas", "Ions by the loss of NMe2 from Si(NMe2)ₙ, in the gas"], "method": {"program": "PySCF 2.15.1, with density fitting. Our own code converges most of its orbitals, by direct minimisation, moves the atoms, and does some of its sums in a faster order.", "structures": "Relaxed in ωB97X-D3(BJ) and def2-TZVP (def2-SVP on C and H past 12 atoms), with core potentials beyond Kr, and with diffuse s and p functions for an anion. Differences of its forces gave the harmonic vibrations. Hirshfeld's charges and spins rest on spherical, spin-restricted Hartree–Fock atoms in their ground configurations, with fractional fillings.", "search": "A neutral's shapes, conformers and spins were searched with the learned potential OrbMol-v2, and then with DFT. Each ion was relaxed in its likely spins, first in def2-SVP, from the neutral's structure, from forms that the potential proposed and, with up to 8 atoms, from stretched and bent ones. NMe2⁺ also started with a hydrogen moved on to the radical's N, O or S. An ion is given in the lowest form that any start reached, even if its bonds changed. Other isomers weren't searched for, and may lie lower.", "energies": "Differences of single points on those structures, with all electrons and scalar relativity (X2C), in x2c-TZVPPall with diffuse s, p and d functions (on H, x2c-TZVPall with a diffuse s). Each electronic state is the lowest found in ωB97X-D3(BJ), and the other methods start from it. Open shells are unrestricted, and so is a singlet where that was found to lower it. The main method is ωB97M-V, whose VV10 term is added after convergence, and B2GP-PLYP is a double hybrid. Each species has the spin that is lowest in ωB97M-V, unless all three other functionals put another lower. PBE0, and r²SCAN more so, tend to spread a hole or an extra electron too widely, which makes such ions too stable. An anion counts only if it holds its electron, in ωB97M-V and at its own structure, since the energy of one that doesn't depends on the basis.", "CCSD(T)": "On BHandHLYP's determinant of the same state, in x2c-QZVPPall with diffuse s to f functions (on H, x2c-TZVPPall with diffuse s and p). The empty orbitals are cut to the natural ones with fillings over about 10⁻⁴, and MP2 adds the rest. The valence is correlated, with the outer core of groups 1 to 12 and the filled d shell of groups 13 and 14. It isn't extrapolated to a complete basis.", "shared_terms": "Every method's value includes the same spin–orbit shift, from two-component X2C with Boettger's screening, in a split-valence basis, with 30% exact and 70% non-collinear Slater exchange, whose spin part is scaled where a transition metal's spin would otherwise change. In tests that scaling itself lowered a state by up to 0.14 eV (2% of an ionisation energy), and which states had it isn't recorded. The shift can also miss much of a degenerate level's lowering, which matters most in small radicals of heavy metals. Adiabatic values and thresholds are for 0 K, with the same unscaled zero-point energies. Vertical ones have none. An affinity is positive where the anion lies below the neutral.", "neutrals_whose_search_was_refined_in_PBE0-D3(BJ)_in_dft": ["Si(NMe2)2", "Si(NMe2)", "NMe2"]}, "checks_against_measurements": ["On 58 measured vertical ionisation energies of main-group molecules (all closed-shell, and mostly halides, hydrides and organics), ωB97M-V is off by a mean of 0.14 eV (1.3%), which passes the limit of 3% that was set beforehand, as do its trends. It had no case like this one, so this counts as unchecked.", "On 34 measured adiabatic ionisation energies of main-group molecules (mostly small hydrides, halides and alkyls, and none of Ga, In, Sn or Zn), ωB97M-V is off by a mean of 0.16 eV (1.6%), which passes the limit of 3% that was set beforehand, as do its trends. It had no case like this one, so this counts as unchecked.", "On 16 measured thresholds of dissociative ionisation (of halomethanes, three hydrides and three carbonyls), ωB97M-V is off by a mean of 0.25 eV (2.1%), which passes the limit of 3% that was set beforehand, as do its trends. It had no case like this one, so this counts as unchecked.", "Vertical affinities and the other thresholds have no check of their own."], "check_of_the_search": "120 of these molecules, of up to 25 atoms, were drawn at random and calculated again from other starts, with twice the search. Of 63 main-group ones, 59 kept their ionisation energies and adiabatic affinity within 0.05 eV (about 0.5% of an ionisation energy), and in 1 a value changed by over 0.2 eV or only one search found the ion. Of 57 with a transition metal, 54 kept their ionisation energies and adiabatic affinity within 0.05 eV (about 0.5% of an ionisation energy), and in none a value changed by over 0.2 eV or only one search found the ion.", "check_in_a_second_code": "Psi4 1.11 repeated ωB97M-V's single points for 56 small molecules drawn at random, from its own first guess and with no search for the electronic state. Of 99 adiabatic ionisation energies and affinities, 88 agree within 0.02 eV (about 0.2% of an ionisation energy, or 1% of an affinity), and 9 differ by over 0.1 eV. In 8 of those Psi4's total energies are the higher, as they would be if it stopped in a higher state. The median difference is 0.3 meV. ", "doubts": ["Some of these results are doubtful; see the notes after them."], "ionisation": {"vertical_ionisation_energy": {"eV": {"ωB97M-V": 7.79, "PBE0-D3(BJ)": 7.54, "r²SCAN-D4": 7.37, "B2GP-PLYP-D3(BJ)": 7.69, "CCSD(T)": 7.81}, "agreement": "They agree on its sign, and span 0.44 eV (6% of ωB97M-V's).", "of_which_eV": {"spin–orbit": 0.0}}, "adiabatic_ionisation_energy": {"eV": {"ωB97M-V": 7.56, "PBE0-D3(BJ)": 7.34, "r²SCAN-D4": 7.23, "B2GP-PLYP-D3(BJ)": 7.38, "CCSD(T)": 7.53}, "agreement": "They agree on its sign, and span 0.33 eV (4% of ωB97M-V's).", "of_which_eV": {"zero-point": 0.01, "spin–orbit": 0.0}}, "the_ion's_relaxation_from_the_neutral's_structure_in_ωB97M-V_eV": -0.25, "the_orbital_that_is_emptied_in_ωB97M-V": {"percent_on": {"N 2p": 46, "Si 3s": 18, "Si 3p": 17, "H 1s": 10, "C 2p": 4}, "rms_radius_Å": 2.0, "without_that_electron_it_is_a": "doublet"}}, "attachment": {"notes": ["At the neutral's structure, Si(NMe2)2⁻ isn't bound in these calculations, so no vertical affinity is given.", "The lowest form found of Si(NMe2)2⁻ doesn't hold its electron in ωB97M-V."]}, "breaking": {"a_threshold_is": "The least energy that an electron has to bring, for two parts at rest in their lowest forms. An ion can appear later than that, since no barrier or rate of breaking is calculated, and attachment happens only at the molecule's resonances, which aren't calculated either. A negative threshold means that the step gives out energy. To break a bond into neutrals or an ion pair, an electron usually has to excite the molecule first, which can take several eV more than the energy given. Only the breaks that are listed were calculated, and another, such as one within a ligand or the loss of H2 or HX, may need less.", "breaks": [{"parts": [{"species": "Si(NMe2)", "name": "(dimethylamido)silicon", "spins": {"Si(NMe2)": "doublet", "Si(NMe2)⁺": "singlet", "Si(NMe2)⁻": "triplet"}, "in_ωB97M-V_eV": {"adiabatic ionisation energy": 6.23, "adiabatic electron affinity": 0.05}}, {"species": "NMe2", "name": "dimethylaminyl radical", "spins": {"NMe2": "doublet", "NMe2⁺": "singlet", "NMe2⁻": "singlet"}, "in_ωB97M-V_eV": {"adiabatic ionisation energy, to NMe2⁺ (rearranged)": 5.76, "adiabatic electron affinity": 0.47}, "notes": ["NMe2⁺ has 1 stretched or broken C–H bond (1.97 Å) and 1 new N–H contact at a bonding distance (1.02 Å).", "In the search's def2-SVP, the lowest form with the neutral's bonds is a triplet 3.2 eV higher, which may not be a minimum."]}], "thresholds": [{"bond dissociation energy at 0 K": "Si(NMe2)2 → Si(NMe2) + NMe2", "eV": {"ωB97M-V": 3.6, "PBE0-D3(BJ)": 3.37, "r²SCAN-D4": 3.26, "B2GP-PLYP-D3(BJ)": 3.52, "CCSD(T)": 3.59}, "agreement": "They agree on its sign, and span 0.34 eV (9% of ωB97M-V's).", "of_which_eV": {"zero-point": -0.17, "spin–orbit": 0.0}}, {"dissociative ionisation": "e⁻ + Si(NMe2)2 → Si(NMe2)⁺ + NMe2 + 2 e⁻", "eV": {"ωB97M-V": 9.83, "PBE0-D3(BJ)": 9.91, "r²SCAN-D4": 9.84, "B2GP-PLYP-D3(BJ)": 9.87, "CCSD(T)": 9.99}, "agreement": "They agree on its sign, and span 0.16 eV (2% of ωB97M-V's).", "of_which_eV": {"zero-point": -0.17, "spin–orbit": 0.0}, "dissociation_energy_of_Si(NMe2)2⁺_into_these_in_ωB97M-V_eV": 2.27}, {"dissociative ionisation": "e⁻ + Si(NMe2)2 → Si(NMe2) + NMe2⁺ (rearranged) + 2 e⁻", "eV": {"ωB97M-V": 9.35, "PBE0-D3(BJ)": 9.26, "r²SCAN-D4": 9.25, "B2GP-PLYP-D3(BJ)": 9.25, "CCSD(T)": 9.32}, "agreement": "They agree on its sign, and span 0.10 eV (1% of ωB97M-V's).", "of_which_eV": {"zero-point": -0.02, "spin–orbit": 0.0}, "dissociation_energy_of_Si(NMe2)2⁺_into_these_in_ωB97M-V_eV": 1.8}, {"dissociative attachment": "e⁻ + Si(NMe2)2 → Si(NMe2)⁻ + NMe2", "eV": {"ωB97M-V": 3.54, "PBE0-D3(BJ)": 3.14, "r²SCAN-D4": 2.96, "B2GP-PLYP-D3(BJ)": 3.45, "CCSD(T)": 3.45}, "agreement": "They agree on its sign, and span 0.58 eV (16% of ωB97M-V's).", "of_which_eV": {"zero-point": -0.23, "spin–orbit": 0.0}}, {"dissociative attachment": "e⁻ + Si(NMe2)2 → Si(NMe2) + NMe2⁻", "eV": {"ωB97M-V": 3.13, "PBE0-D3(BJ)": 2.98, "r²SCAN-D4": 2.86, "B2GP-PLYP-D3(BJ)": 3.06, "CCSD(T)": 3.07}, "agreement": "They agree on its sign, and span 0.27 eV (9% of ωB97M-V's).", "of_which_eV": {"zero-point": -0.24, "spin–orbit": 0.0}}, {"ion pair": "e⁻ + Si(NMe2)2 → Si(NMe2)⁻ + NMe2⁺ (rearranged) + e⁻", "eV": {"ωB97M-V": 9.3, "PBE0-D3(BJ)": 9.03, "r²SCAN-D4": 8.96, "B2GP-PLYP-D3(BJ)": 9.18, "CCSD(T)": 9.18}, "agreement": "They agree on its sign, and span 0.34 eV (4% of ωB97M-V's).", "of_which_eV": {"zero-point": -0.08, "spin–orbit": 0.0}}]}], "notes": ["In ωB97M-V the lowest dissociative ionisation here is e⁻ + Si(NMe2)2 → Si(NMe2) + NMe2⁺ (rearranged) + 2 e⁻, at 9.35 eV. It's the lowest in the other methods too.", "Of the thresholds given, the lowest whose ion keeps its own bonds is e⁻ + Si(NMe2)2 → Si(NMe2)⁺ + NMe2 + 2 e⁻, at 9.83 eV.", "In ωB97M-V the lowest dissociative attachment here is e⁻ + Si(NMe2)2 → Si(NMe2) + NMe2⁻, at 3.13 eV. It's the lowest in the other methods too."]}, "structures": [{"species": "Si(NMe2)2", "spin": "singlet", "in_ωB97X-D3(BJ)": {"parts": [{"part": "Si", "count": 1, "Hirshfeld_charge_e": 0.16}, {"part": "NMe2", "count": 2, "distances_Å": {"Si–N": 1.727}, "Hirshfeld_charge_e": -0.08}], "angles_degrees": {"N–Si–N": [105]}, "zero_point_energy_eV": 4.55, "atoms_Å": "Si 0.000 0.000 0.000; C 2.460 -0.369 -1.446; N 1.205 0.316 -1.195; C 1.064 1.538 -1.972; H 3.298 0.350 -1.398; H 2.640 -1.139 -0.686; H 2.490 -0.845 -2.444; H 0.148 2.070 -1.672; H 0.993 1.325 -3.054; H 1.925 2.215 -1.815; C -0.439 -2.171 1.575; N 0.145 -1.688 0.333; C 0.618 -2.761 -0.521; H 0.318 -2.655 2.219; H -1.241 -2.907 1.382; H -0.872 -1.329 2.139; H -0.157 -3.544 -0.609; H 0.829 -2.389 -1.532; H 1.532 -3.244 -0.126"}}, {"species": "Si(NMe2)2⁺", "spin": "doublet", "⟨S²⟩_in_ωB97M-V": 0.75, "starts_relaxed": {"by the learned potential": 22, "by DFT": 2}, "in_ωB97X-D3(BJ)": {"parts": [{"part": "Si", "count": 1, "Hirshfeld_charge_e": 0.58, "Hirshfeld_spin": 0.67}, {"part": "NMe2", "count": 2, "distances_Å": {"Si–N": 1.66}, "Hirshfeld_charge_e": 0.21, "Hirshfeld_spin": 0.17}], "angles_degrees": {"N–Si–N": [120]}, "zero_point_energy_eV": 4.564, "atoms_Å": "Si 0.000 0.000 0.000; C 1.214 1.576 1.916; N 1.308 0.722 0.723; C 2.679 0.382 0.315; H 1.774 1.120 2.746; H 1.645 2.565 1.694; H 0.168 1.701 2.224; H 3.208 -0.126 1.136; H 3.221 1.303 0.052; H 2.668 -0.281 -0.563; C -1.677 2.194 0.048; N -1.487 0.737 0.036; C -2.720 -0.045 -0.141; H -2.222 2.507 -0.855; H -2.263 2.480 0.936; H -0.710 2.713 0.074; H -3.222 0.240 -1.078; H -3.398 0.147 0.705; H -2.494 -1.121 -0.172"}}], "notes_on_the_results": {"doubts": ["The singlet of Si(NMe2)⁻ lies too close to its triplet to be sure of its spin."]}, "run_times": ["ωB97X-D3(BJ) relaxations of a neutral species, with its vibrations, and its single points in four functionals and with spin–orbit coupling, and its ions at that structure, its Hartree–Fock orbitals and its dipole in small fields, in PySCF (19 atoms): 640 s on 8 vCPUs (AMD EPYC).", "CCSD(T) in a quadruple-zeta basis, in PySCF, 3 runs (19 atoms): 599 to 5,133 s each on 16 vCPUs (AMD EPYC, Intel Xeon).", "search over the ions' shapes, conformers and spins, with the learned potential OrbMol-v2, 3 runs (9 to 19 atoms): 31 to 78 s each on 4 vCPUs (AMD EPYC).", "ωB97X-D3(BJ) relaxations of a cation, with its vibrations, and its single points in four functionals and with spin–orbit coupling, in PySCF (19 atoms): 833 s on 8 vCPUs (AMD EPYC).", "ωB97X-D3(BJ) relaxations of an anion, in PySCF (19 atoms): 724 s on 8 vCPUs (AMD EPYC).", "ωB97X-D3(BJ) relaxations of a neutral species, with its vibrations, and its single points in four functionals and with spin–orbit coupling, and its ions at that structure, its Hartree–Fock orbitals and its dipole in small fields, in PySCF, 2 runs (9 to 10 atoms): 333 to 574 s each on 4 vCPUs (AMD EPYC).", "CCSD(T) in a quadruple-zeta basis, in PySCF, 3 runs (10 atoms): 72 to 318 s each on 8 vCPUs (AMD EPYC).", "ωB97X-D3(BJ) relaxations of a cation, with its vibrations, and its single points in four functionals and with spin–orbit coupling, in PySCF, 2 runs (9 to 10 atoms): 185 to 230 s each on 4 vCPUs (AMD EPYC, Intel Xeon).", "ωB97X-D3(BJ) relaxations of an anion, with its vibrations, and its single points in four functionals and with spin–orbit coupling, in PySCF, 2 runs (9 to 10 atoms): 236 to 624 s each on 4 vCPUs (AMD EPYC).", "CCSD(T) in a quadruple-zeta basis, in PySCF, 3 runs (9 atoms): 47 to 250 s each on 4 vCPUs (AMD EPYC, Intel Xeon)."]}